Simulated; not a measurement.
{"formula": "C4H4N6O2", "space_group": "P2_1/c", "property": "relaxed structure and formation energy", "method": {"name": "r²SCAN+rVV10", "program": "dft", "known_error": "On molecular and organic crystals with hydrogen in our tests, none with a Hubbard U, it put 14 formation energies 0.1 eV per atom below their measured enthalpies, and made volumes 5% too small, on average. Its competing phases and elements may have used any of our builds. Put on one zero, their energies agreed within 0.13 meV per atom in nine of ten, but about one magnetic run in fifty ended in another state."}, "notes": ["The hull is built from a list of measured and predicted phases of these elements, in the same method. Most of those were relaxed by a learned potential and then loosely by DFT, which in a few left the potential's cell as it was.", "The formation energy leaves out zero-point energy, which matters with so much hydrogen, and in our tests those of compounds rich in N–H bonds lay 0.06 to 0.19 eV per atom below their measured enthalpies.", "The cohesive energy is relative to free atoms, and not to free molecules.", "An organic compound can lie far above the hull and still keep, since its bonds change only over high barriers.", "The groups are judged by their atoms' distances, and leave out bonds to metals.", "A label such as C1 counts that element's sites, in the structure's order.", "The formation energy is relative to graphite, H₂ molecules, O₂ molecules and N₂ molecules.", "Our list of phases has no other structure of this formula, so none was compared."], "caution": "Some of these results are doubtful; see the notes after them.", "values": {"formation_energy_eV_per_atom": -0.158, "energy_above_hull_meV_per_atom": 283, "cohesive_energy_eV_per_atom": 4.82, "band_gap_eV": 1.39, "gap_is_direct": true, "least_direct_gap_eV": 1.39, "density_g_per_cm3": 1.93, "volume_Å3_per_atom": 9.04, "magnetic_order": "none", "covalent_groups_of_non_metals_per_formula_unit": {"C4H4N6O2": 1}, "dimensions_of_bonding": 0, "is_polar": false, "nearest_neighbours_Å": {"H–N": 1.02, "C–O": 1.24, "N–N": 1.31, "C–N": 1.32}, "neighbours": {"C1": "2 N at 1.33 Å (125° apart) and 1 C at 1.51 Å", "C2": "1 O at 1.24 Å, 1 N at 1.32 Å (O–C–N 125°) and 1 C at 1.51 Å", "H1 and H2": "1 N at 1.02 Å, facing 1 O at 1.87 to 2.00 Å (N–H···O 138 to 173°)", "O": "1 C at 1.24 Å", "N1 and N2": "1 N at 1.31 Å and 1 C at 1.33 Å (N–N–C 117 to 118°)", "N3": "2 H at 1.02 Å (117° apart) and 1 C at 1.32 Å"}, "lowest_mixture_of_other_formulas": [{"formula": "N2", "space_group": "P4_2/mnm", "share_of_atoms": 0.312, "formation_energy_eV_per_atom": -0.047, "structure_is_from": "the Materials Project"}, {"formula": "NH4HCO3", "space_group": "Pccn", "share_of_atoms": 0.312, "formation_energy_eV_per_atom": -0.965, "structure_is_from": "the Materials Project"}, {"formula": "C", "share_of_atoms": 0.203}, {"formula": "NH4CH2O2N", "space_group": "Ibam", "share_of_atoms": 0.172, "formation_energy_eV_per_atom": -0.731, "structure_is_from": "the Materials Project"}], "energy_above_that_mixture_meV_per_atom": 283}, "measured": ["Measured at 295 K: a = 9.119 Å, b = 5.063 Å, c = 6.695 Å and β = 91.51° (Vo et al., The Journal of organic chemistry, 2014; COD 4029898). The relaxed volume is 6.4% smaller. In the measured cell, the relaxed fractional coordinates put every atom but H within 0.09 Å of its measured place, and every H within 0.36 Å. A measured place of H is often rough, above all where it was found with X-rays, which hardly see H and put it too near the atom that it is bonded to. One C atom's nearest O in the measured crystal lies at 1.32 Å, and in the relaxed one those two lie 1.24 Å apart. Either the calculation or the measurement may be at fault, since published coordinates are often much less sure than the cell.", "Measured: volume 9.66 Å³/atom (295 K, diffraction).", "Measured: volume 10.56 Å³/atom (170 K, diffraction)."], "structure": {"cell": {"a": 9.013, "b": 4.994, "c": 6.427, "beta": 89.93}, "sites": [["C", "4e", 0.1338, 0.0213, 0.0592], ["C", "4e", 0.2918, 0.048, 0.1325], ["H", "4e", 0.3219, 0.6468, 0.0957], ["H", "4e", 0.4762, 0.679, 0.685], ["O", "4e", 0.3371, 0.2319, 0.6944], ["N", "4e", 0.0415, 0.2197, 0.1098], ["N", "4e", 0.0965, 0.6974, 0.452], ["N", "4e", 0.3714, 0.6743, 0.624]], "relaxed_in": "r²SCAN+rVV10", "before_relaxation": {"source": "a measured one from the Crystallography Open Database", "space_group": "P2_1/c", "cell": {"a": 9.119, "b": 5.063, "c": 6.695, "beta": 91.51}, "sites": [["C", "4e", 0.1314, 0.0151, 0.0591], ["C", "4e", 0.289, 0.0332, 0.13], ["H", "4e", 0.3418, 0.67, 0.055], ["H", "4e", 0.4664, 0.675, 0.693], ["O", "4e", 0.3423, 0.2401, 0.6965], ["N", "4e", 0.0432, 0.2157, 0.1086], ["N", "4e", 0.0932, 0.7, 0.4527], ["N", "4e", 0.3735, 0.6766, 0.6256]]}}, "notes_on_the_results": {"notes": ["DFT reaches this structure both by itself and after a learned potential has taken the relaxation's first steps. No distortion of lower symmetry was looked for, except any that an order of spins or orbitals brings, so the crystal may be unstable against one.", "Its volume ends 6% smaller than in the measured structure from which it began. The calculation leaves out thermal and zero-point expansion.", "The strongest bonds, judged by their lengths, form separate C₄H₄O₂N₆ groups, and the shortest contact between those is H–O at 1.87 Å. Between atoms other than H it is O–N at 2.84 Å.", "The relaxed crystal is itself among the listed phases, and the Materials Project or the COD lists a sample in its space group.", "No moments survive from a start with parallel spins.", "The band gap is direct, at Γ. The valence bands are as high at the zone-boundary point k = (0.5, 0, 0), to within 0.01 eV. Here k is in the reciprocal axes of the conventional cell.", "In our tests on crystals of molecules, so narrow a gap in r²SCAN+rVV10 was typically 25 to 40% narrower than HSE06's, which may itself be too narrow."]}, "run_times": {"relaxation_and_ground_state": ["The learned potential PET-MAD, first guess at the structure, which DFT may not use (32 atoms): 31 s on 4 vCPUs (AMD EPYC).", "r²SCAN+rVV10 single point, 2 runs (32 atoms, 32 k-points, spin-polarised): 5 to 8 s each on 16 vCPUs (AMD EPYC).", "r²SCAN+rVV10 relaxation, 5 runs (32 atoms): from 6 s (24 k-points, 4 steps) to 18 s (32 k-points, 15 steps) on 16 vCPUs (AMD EPYC), summing to 54 s.", "r²SCAN+rVV10 single point with band energies, 2 runs (32 atoms, 36 k-points): 5 s (bands at 20 k-points) and 10 s (bands at 92 k-points) on 16 vCPUs.", "Together these used 24 vCPU-minutes."]}}